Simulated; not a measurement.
{"formula": "Mg3Pd4Al2", "space_group": "P-3m1", "property": "optical response and colour of a metal", "method": {"name": "r²SCAN", "program": "dft", "known_error": "In our tests on 21 metals, its reflectance near 633 nm missed the measured one by 4 percentage points in the median, but by 19 to 28 in copper, TiN and AuAl₂, and in an earlier test by 38 in VN."}, "notes": ["The spectrum is that of independent particles, without local fields or spin–orbit coupling. The free electrons' damping isn't calculated, but taken as 0.1 eV. The transitions between bands are smeared by 0.1 eV, and their lifetimes, which would smooth peaks and dips, are left out.", "A reflectance is a flat surface's at normal incidence, and the colour is that of its mirror reflection in daylight. They and ε are means over polarisations. The film is free-standing and has that mean ε, and the sunlight is AM1.5G. The sphere is far smaller than the wavelength, and a value for a range is a mean over photon energy. The dip is the lowest clear local minimum from 390 to 750 nm, and its place is only rough.", "The lowest plasmon is taken as the first energy at which ε₁ rises through zero with an ε₂ under 2, or under 5 if that zero is sharp. The strongest peak of energy loss can lie far higher. Over 8 eV ε₁ often grazes zero, so the plasmon can be many eV wide, and another zero could have counted. Its energy hasn't been tested against measurement."], "structure": {"cell": {"a": 4.374, "c": 8.36}, "sites": [["Mg", "1a", 0, 0, 0], ["Mg", "2d", "1/3", "2/3", 0.426], ["Pd", "2c", 0, 0, 0.3218], ["Pd", "2d", "1/3", "2/3", 0.1079], ["Al", "2d", "1/3", "2/3", 0.7916]], "relaxed_in": "r²SCAN", "starting_structure": "a calculated one from the Alexandria database"}, "values": {"unscreened_plasma_energy_of_free_electrons_eV": 6.88, "least_unscreened_plasma_energy_over_polarisations_eV": 5.98, "polarisation_of_plasmon_and_onset": "across c", "lowest_plasmon_eV": 15.49, "interband_onset_eV": null, "reflectance_percent": {"450 nm": 31, "550 nm": 57, "633 nm": 73, "650 nm": 75}, "permittivity_at_633_nm": {"ε1": -8.2, "ε2": 4.9}, "dip_in_reflectance": {"wavelength_nm": 460, "reflectance_percent": 30}, "interband_ε2": {"0.5 eV": 49, "0.75 eV": 23, "1 eV": 9.5, "1.25 eV": 5.7, "1.5 eV": 4.1, "2 eV": 4.4, "3 eV": 8.4, "5 eV": 6.2}, "plasmonic_quality_−ε1/ε2_at_633_nm": 1.7, "colour_CIELAB": {"L*": 80, "a*": 6, "b*": 28, "C*": 28}, "sunlight_absorbed_by_an_opaque_piece_percent": 27, "daylight_through_a_10_nm_film_percent": 58, "width_of_hyperbolic_range_eV": 0.0, "absorption_of_a_small_sphere_in_water_um2_per_um3": {"400 to 700 nm": 34, "700 to 1350 nm": 2.5}, "mean_interband_ε2_from_800_to_2500_nm": 15}, "ground_state": {"method": "r²SCAN", "program": "dft", "energy_above_hull_meV_per_atom": 46, "magnetic_order": "none"}, "notes_on_the_results": {"notes": ["The free electrons' plasma energy is 6.88 eV (7.3 across c and 6.0 along c). The plasmon is given for light polarised across c, where the crystal conducts best. That polarisation's ε₁ first rises through zero at 2.65 eV, but with an ε₂ of 5.3 that is too damped to count as a plasmon. The lowest zero that is sharp, or has little loss, is the plasmon at 15.49 eV.", "Up to 8 eV, the mean ε₂ of the transitions between bands has a local peak of 9.0 at 3.8 eV. For light polarised across c, the ε₂ of the transitions between bands is already over 1 at 0.3 eV, the lowest energy that is looked at, so no onset is given. A clear window, in which it stays under 1 just above the plasmon, is looked for only where the plasmon lies under 5 eV.", "At 633 nm, depending on the polarisation, it reflects 75% across c and 68% along c, a contrast of 7 points.", "Between 0.5 and 5 eV, a small sphere of it in water absorbs with its most prominent peak at 2.38 eV, where its cross-section for each volume is 54 μm² per μm³ and ε is −3.4 + 4.4i for the polarisation that absorbs most. By 5 eV that cross-section has risen further, to 78. The sphere's plasmon needs ε₁ near −3.5 and a small ε₂.", "From 7.47 eV to 7.92 eV, ε₁ is negative for one polarisation and positive for another, and that is the widest of several such stretches. But to count as hyperbolic it has to be larger in size than ε₂ in both, and no such range is 0.05 eV wide. Within that stretch it comes nearest at 7.72 eV, where ε is 0.13 + 3.4i across c and −0.17 + 3.2i along c."]}, "run_times": {"this_property": ["r²SCAN single point with independent-particle optics (9 atoms, 576 k-points, 120 bands, k·p interpolation between the k-points): 1.8 min on 4 vCPUs (AMD EPYC)."]}}